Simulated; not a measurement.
{"formula": "Ba2Pd(PO4)2", "space_group": "C2/m", "property": "Seebeck coefficient against doping and temperature", "of": {"carriers": "electrons"}, "method": {"name": "Boltzmann equation at a constant relaxation time, on r²SCAN's bands with spin–orbit coupling", "program": "The DFT code and BoltzTraP2 26.3.1", "known_error": "In our only tests with gaps over 1 eV in r²SCAN, on three oxides and TiCoSb, whose gaps reach 2.2 eV, it fell short of all 14 measured coefficients, typically by a third."}, "notes": ["BoltzTraP2 interpolated the bands from 193 k-points that symmetry leaves distinct, and misses further points near the edges by about 1 meV.", "Each mass is that of one parabolic band with as many electrons and the same conductivity or Seebeck coefficient.", "While one sign of carrier conducts, the coefficient depends on how the relaxation time changes with energy, and not on its length. The second set of values has scattering in proportion to the density of states, which in doped crystals missed measurements by more, nearly always falling short, and sometimes had the wrong sign.", "The highest power factor is sought among the dopings of 10¹⁷ to 10²¹ per cm³ that give the coefficient the carriers' own sign, and leave the Fermi level within 0.5 eV of the gap.", "Doping only moves the Fermi level in the static crystal's bands, which is crude at 10²¹ per cm³. Phonon drag and polarons are left out, and whether the crystal can be so doped or so heated isn't calculated.", "The remaining notes are on the crystal's structure and ground state.", "In our tests on compounds of Rh, Ir, Pd, Pt or Au with oxygen or a halogen, the gap in r²SCAN was typically 30 to 50% narrower than HSE06's, which may itself be too wide."], "caution": "Some of these results are doubtful; see the notes after them.", "values": {"net_doping_per_cm3": [1e+18, 1e+19, 1e+20, 1e+21], "seebeck_coefficient_microvolt_per_K": {"300 K": [-724, -526, -326, -115], "600 K": [-753, -554, -355, -147], "900 K": [-768, -570, -370, -163]}, "seebeck_coefficient_with_scattering_by_density_of_states_microvolt_per_K": {"300 K": [-764, -565, -366, -151], "600 K": [-788, -590, -390, -179], "900 K": [-798, -600, -400, -191]}, "seebeck_coefficient_by_axis_microvolt_per_K": {"best conducting": {"300 K": [-725, -526, -326, -115], "600 K": [-753, -554, -355, -147], "900 K": [-768, -570, -370, -163]}, "second": {"300 K": [-714, -516, -316, -108], "600 K": [-745, -546, -347, -140], "900 K": [-764, -566, -367, -164]}, "third": {"300 K": [-697, -498, -298, -94], "600 K": [-735, -537, -338, -133], "900 K": [-757, -558, -359, -152]}}, "conductivity_over_relaxation_time_1e18_per_ohm_m_s": {"300 K": [0.011, 0.11, 1.1, 11], "600 K": [0.011, 0.11, 1.1, 11], "900 K": [0.01, 0.1, 1.0, 10]}, "conductivity_over_relaxation_time_by_axis_1e18_per_ohm_m_s": {"best conducting": {"300 K": [0.033, 0.33, 3.3, 33], "600 K": [0.032, 0.32, 3.2, 32], "900 K": [0.031, 0.31, 3.1, 30]}, "second": {"300 K": [0.00019, 0.0019, 0.019, 0.18], "600 K": [0.00017, 0.0017, 0.017, 0.16], "900 K": [0.00016, 0.0016, 0.016, 0.15]}, "third": {"300 K": [8.4e-05, 0.00084, 0.0082, 0.066], "600 K": [6.8e-05, 0.00068, 0.0067, 0.059], "900 K": [6.1e-05, 0.00061, 0.006, 0.055]}}, "undoped_seebeck_coefficient_microvolt_per_K": {"900 K": -468}, "undoped_seebeck_coefficient_with_scattering_by_density_of_states_microvolt_per_K": {"900 K": -717}, "undoped_seebeck_coefficient_by_axis_microvolt_per_K": {"best conducting": {"900 K": -474}, "second": {"900 K": 162}, "third": {"900 K": 107}}, "undoped_conductivity_over_relaxation_time_1e18_per_ohm_m_s": {"900 K": 0.00014}, "undoped_conductivity_over_relaxation_time_by_axis_1e18_per_ohm_m_s": {"best conducting": {"900 K": 0.00041}, "second": {"900 K": 3.1e-06}, "third": {"900 K": 1.4e-06}}, "undoped_carriers_of_each_sign_per_cm3": {"900 K": 9300000000000000.0}, "fermi_level_above_the_conduction_band_bottom_eV": {"300 K": [-0.18, -0.12, -0.05, 0.03], "600 K": [-0.37, -0.25, -0.13, 0.01], "900 K": [-0.58, -0.4, -0.22, -0.01]}, "conductivity_mass_in_electron_masses": {"300 K": [2.5, 2.5, 2.5, 2.6], "600 K": [2.6, 2.6, 2.6, 2.7], "900 K": [2.7, 2.7, 2.7, 2.8]}, "seebeck_mass_in_electron_masses": {"300 K": [6.0, 6.0, 5.8, 4.3], "600 K": [3.7, 3.7, 3.7, 3.0], "900 K": [2.8, 2.8, 2.7, 2.3]}, "highest_power_factor_over_relaxation_time_1e10_W_per_m_K2_s": {"300 K": 18, "600 K": 24, "900 K": 28}, "doping_at_that_power_factor_per_cm3": {"300 K": 5e+20, "600 K": 6e+20, "900 K": 7e+20}, "seebeck_coefficient_at_that_power_factor_microvolt_per_K": {"300 K": -185, "600 K": -190, "900 K": -192}, "gap_of_these_bands_eV": 1.91}, "structure": {"cell": {"a": 12.248, "b": 5.196, "c": 6.909, "beta": 104.83}, "sites": [["Ba", "4i", 0.3283, 0, 0.2867], ["Pd", "2a", 0, 0, 0], ["P", "4i", 0.3644, 0, 0.7949], ["O", "4i", 0.2446, 0, 0.6554], ["O", "4i", 0.453, 0, 0.6777], ["O", "8j", 0.1274, 0.2598, 0.0648]], "relaxed_in": "r²SCAN", "starting_structure": "a calculated one, made by putting other elements into a structure from the Materials Project or the Crystallography Open Database and relaxing it with the learned potential PET-OMat"}, "ground_state": {"method": "r²SCAN", "program": "dft", "energy_above_hull_meV_per_atom": 6, "magnetic_order": "none"}, "notes_on_the_results": {"notes": ["The bands have a gap of 1.91 eV, against a gap of 1.93 eV without spin–orbit coupling.", "Within 0.3 eV of their bottom, the conduction bands have minima at the zone-boundary point k = (0.5, 0.5, 0) (one valley). Here k is in the reciprocal axes of the conventional cell. Valleys with a barrier of under 15 meV between them count as one.", "The undoped values hang on the gap, and the coefficient above all on the assumption that electrons and holes have the same relaxation time. At 900 K they hold only for a perfect crystal, since a real one's defects can outnumber so few carriers. At 900 K the coefficient can be tens of μV/K off, since the sums count no state over 18 kT from the Fermi level. At 300 and 600 K the gap is too wide for the sums to give them.", "The values without an axis are for grains of all orientations side by side. In so low a symmetry the axes are the conductivity's principal ones, which are found anew at each doping and temperature. It can conduct under 5% as well along the second and along the third as it does at best, so the coefficient there is of little use."]}, "run_times": {"this_property": ["r²SCAN+SOC single point with band energies, 2 runs (13 atoms, 48 k-points): 21 s (bands at 57 k-points) and 36 s (bands at 156 k-points) on 16 vCPUs (AMD EPYC).", "BoltzTraP2, band interpolation and Boltzmann transport (13 atoms, 5 bands, 193 irreducible k-points): 4 s on 4 vCPUs (AMD EPYC).", "BoltzTraP2, band interpolation and search for valleys (13 atoms, 5 bands, 193 irreducible k-points): 2 s on 4 vCPUs (AMD EPYC).", "Together these used 16 vCPU-minutes."]}}